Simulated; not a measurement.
{"step": "H2* → 2 H*", "covered_by": "H*, 6 in the cell, or 5.2 a nm²", "face": "NiSi(111)", "about": "Part of a network of reactions for the thermal atomic layer deposition of NiSi on itself. The slab was cut from the crystal at rev-vdW-DF2's lattice (a = 5.156, b = 3.364, c = 5.600 Å), and is 8.2 Å thick, with its lowest 57% of atoms held and Ni and Si outermost. In rev-vdW-DF2 it had the lowest surface energy, by only 1 to 3%, of 39 endings of 9 low-index faces that aren't polar, each in its smallest cell, at chemical potentials midway between those of the film's equilibria with its two neighbouring solids. In rev-vdW-DF2's tests of this slab with Cl, CO and an adatom, a finer k-mesh than the energies' moved an energy of adsorption by up to 0.01 eV (0.8%), a wider cell (where the site was the same) by 0.009 eV (0.7%), and more held layers by 0.03 eV (2.3%), where the percentages are of those energies' mean size.", "method": "Plane-wave PAW DFT in our DFT code. rev-vdW-DF2 made the structures and vibrations, from starts that learned potentials proposed, and r²SCAN+rVV10, optB88-vdW and RPBE are single points on those structures. optB88-vdW is close kin to rev-vdW-DF2, so their agreement shows little. RPBE has no dispersion, so it binds large fragments too weakly, to the slab and to each other. A star marks what is adsorbed. Energies are electronic, with no zero-point energy unless they say so. PET-MAD ran with D3 dispersion. The slab is Ni42Si48, with its lowest 51 atoms held, in a cell of 1.16 nm² by 22.5 Å, with a dipole correction. Its k-mesh is 2×2 shifted for structures and 3×3 shifted for energies, which are extrapolated from a Gaussian smearing of 0.2 eV. Each energy had a search for lower electronic states. rev-vdW-DF2's also tested for a magnet, and the other methods have spin only where it found one. In a bond or a structure the slab's atoms are marked (s) and the layer's (l), and z is from the slab's highest atom under the layer alone. Atoms count as bonded within 1.22 times the sum of their covalent radii plus 0.1 Å, and hollows of different stacking aren't told apart. Wavenumbers are with the slab held still, so by the reduced mass the stretch of a bond to one of its atoms is too low, by up to about half where that atom is much the lighter. The layer is held still too, so the stretch of a heavy atom's bond to one of its light atoms can be several times too low. The layer's copies are spectators, and whatever the equation names is added to them. Every structure has that same count, which stay whole on the slab but are arranged anew, and its energy is taken against the layer alone, as its own search arranged it, which needn't be the lowest way. What is added can squeeze the spectators into the rest of a small cell, which can cost more than on a wide face at this coverage. Only a metal atom that is added, bare or in a complex, may bond to spectators, and not if one of its ligands is their like. Any other bond to one counts as another species, and so as another step. Whether such a layer would form, or last at a process's temperature, isn't tested here. Each reactant and product is at its lowest found, in a cell of its own with the whole layer. But H2* was sought by landing the free molecule, so a lower form may lie behind a barrier. A path may pass through such a form, and the values still count from the given one.", "the_layer_alone_in_rev-vdW-DF2": {"copies_by_their_bonds": {"H to 1 Si": 6}}, "search": "The learned potential PET-MAD began 18 scans and 40 guesses with the bonds half made, tried tops in 64 further arrangements of the spectators, and refined the lowest. DFT tried 3 of its lowest paths, and a lower one may exist. Moves between sites, of the spectators too, are taken to be faster than the step.", "known_errors": ["Against 15 barriers of small molecules on Ru, Rh, Ir and NiAl, derived from measurements (three are those of functionals that match molecular beams, one of them RPBE), the mean absolute error was 0.41 eV (46% of the mean size) in rev-vdW-DF2, 0.50 (55%) in r²SCAN+rVV10, 0.35 (39%) in optB88-vdW and 0.16 (18%) in RPBE. On average rev-vdW-DF2 put the 7 from the gas 0.56 eV (77%) too low, the 5 splittings on the surface 0.29 eV (31%) too low and the 3 recombinations 0.28 eV (22%) too high. In rev-vdW-DF2, 29 differences between them of over 0.2 eV (0.87 on average) were 58% off, and 86% had the right sign. So rev-vdW-DF2 missed our pass mark (0.2 eV and 25%, with differences under 50% off and 85% right in sign). RPBE met it. Trends between faces are barely tested. No measured case had a halogen, a precursor or a large ligand, or was on Mo or a silicide.", "That check is of clean faces. Among spectators only two values were checked, water's binding among O on Ru and CO's barrier to burning among O on Rh (with 0.44 of a layer, against the measured 0.5), and the mean absolute error was 0.18 eV (20% of the mean size) in rev-vdW-DF2, 0.33 (37%) in r²SCAN+rVV10, 0.18 (21%) in optB88-vdW and 0.27 (30%) in RPBE. These are too few for a pass.", "A lower arrangement may exist. A fragment that is no step's reactant has seldom had such a start.", "Of 161 random states and tops on covered faces, a search twice as long from another seed found one lower by over 0.1 eV for 29 (18%), by 1.12 eV at most, and only a higher one for 25. It found one for 1 of the 2 that had none.", "In 14 random cases with no spin in the narrower cells, VASP's r²SCAN+rVV10 gave the saddles' heights over their two ends within 0.008 eV of this program's on average (1.0% of their mean size), and 0.04 eV at worst."], "outcome": "The top is a saddle that was converged on DFT's forces, with a negative curvature along its mode. DFT relaxations from its two sides gave the structures before and after it. Those could stop at 0.05 eV/Å, so either may be a shelf and no true minimum.", "top_above_the_reactants_eV": {"covered": {"rev-vdW-DF2": 0.58, "r²SCAN+rVV10": 0.56, "optB88-vdW": 0.66, "RPBE": 0.61, "range": "0.10 eV, 17% of their mean size (0.10 eV without RPBE)"}, "clean": {"rev-vdW-DF2": 0.18, "r²SCAN+rVV10": 0.09, "optB88-vdW": 0.25, "RPBE": 0.28}}, "top_above_the_free_molecule_eV": {"covered": {"rev-vdW-DF2": 0.5, "r²SCAN+rVV10": 0.37, "optB88-vdW": 0.64, "RPBE": 0.74, "range": "0.37 eV, 66% of their mean size (0.27 eV without RPBE)", "signs": "agree"}, "clean": {"rev-vdW-DF2": 0.12, "r²SCAN+rVV10": 0.03, "optB88-vdW": 0.17, "RPBE": 0.29}}, "top_above_the_products_eV": {"covered": {"rev-vdW-DF2": 0.49, "r²SCAN+rVV10": 0.5, "optB88-vdW": 0.65, "RPBE": 0.53, "range": "0.16 eV, 29% of their mean size (0.16 eV without RPBE)"}, "clean": {"rev-vdW-DF2": 1.33, "r²SCAN+rVV10": 1.52, "optB88-vdW": 1.39, "RPBE": 1.35}}, "reaction_energy_eV": {"covered": {"rev-vdW-DF2": 0.09, "r²SCAN+rVV10": 0.06, "optB88-vdW": 0.02, "RPBE": 0.08, "range": "0.07 eV, of values near zero (0.07 eV without RPBE)", "signs": "too near zero to tell"}, "clean": {"rev-vdW-DF2": -1.15, "r²SCAN+rVV10": -1.43, "optB88-vdW": -1.15, "RPBE": -1.08}}, "rise_of_the_top_from_the_clean_face_eV": {"rev-vdW-DF2": 0.38, "r²SCAN+rVV10": 0.33, "optB88-vdW": 0.48, "RPBE": 0.45, "range": "0.15 eV, 37% of their mean size (0.15 eV without RPBE)", "signs": "agree"}, "entrance": "PET-MAD pressed the molecule through the layer onto the slab and lifted it off in several ways, and DFT relaxed only the highest point of the lowest one or two, with the height of its centre held and springs that keep its bonds from stretching far, which can raise it. A point whose layer then moved by over 0.8 Å is passed over, so the easiest way in may be lower. It lay 3.3 Å from the slab, and at -0.04 eV against the free molecule in rev-vdW-DF2. So no clear barrier over the gas was seen, but the potential may hide one further in.", "rates": {"about": "By transition-state theory, at kT/h over the highest in free energy of the top and the two sides, with no tunnelling, diffusion or count of equivalent paths. Where two fragments meet, a constant is per site, and is to be multiplied by both coverages. The adsorbate's atoms vibrate harmonically on a rigid slab, with imaginary modes and those under 50 cm⁻¹ raised to that, which understates the entropy of what is loosely bound. They leave out the layer's own vibrations and the entropy of its arrangements.", "°C": [200, 300, 400], "forward": {"rev-vdW-DF2_zero_point_change_to_the_top_eV": -0.1, "rev-vdW-DF2_prefactor_over_the_top_at_300_°C_per_s": "1.3e+13", "log10_rate_constant_per_s": {"rev-vdW-DF2": [7.9, 8.9, 9.6], "r²SCAN+rVV10": [8.1, 9.1, 9.7], "optB88-vdW": [7.0, 8.1, 8.9], "RPBE": [7.6, 8.6, 9.3], "range": [1.1, 1.0, 0.8], "range_without_RPBE": [1.1, 1.0, 0.8]}}, "backward": {"rev-vdW-DF2_zero_point_change_to_the_top_eV": -0.09, "rev-vdW-DF2_prefactor_over_the_top_at_300_°C_per_s": "2.2e+13", "log10_rate_constant_per_s": {"rev-vdW-DF2": [9.0, 9.8, 10.4], "r²SCAN+rVV10": [8.9, 9.7, 10.3], "optB88-vdW": [7.3, 8.4, 9.2], "RPBE": [8.6, 9.5, 10.1], "range": [1.7, 1.4, 1.2], "range_without_RPBE": [1.7, 1.4, 1.2]}}, "from_the_gas": {"about": "Of an ideal gas that is trapped at every collision, and then either leaves or takes this step, on 15 sites a nm². It assumes a free way to where the path begins, which may be a ready hole in the layer, so the real chance may be orders of magnitude lower.", "collisions_per_site_and_s_at_10_Pa": [57000.0, 52000.0, 48000.0], "log10_chance_per_collision_if_the_way_in_is_free": {"rev-vdW-DF2": [-6.9, -5.9, -5.2], "r²SCAN+rVV10": [-5.4, -4.7, -4.2], "optB88-vdW": [-8.4, -7.1, -6.2], "RPBE": [-9.4, -8.0, -6.9], "range": [4.0, 3.3, 2.7], "range_without_RPBE": [3.0, 2.4, 2.0]}}}, "in_rev-vdW-DF2": {"apart": {"H2*": "H to 1 Ni (×2)", "H*": "H to 1 Si"}, "along_the_path": {"before": {"eV_against_the_top_on_the_structures_mesh": -0.33, "parting_H1–H2_Å": 0.84, "bonded": "H to 1 Ni (×2)"}, "top": {"eV_against_the_top_on_the_structures_mesh": 0.0, "parting_H1–H2_Å": 1.43, "bonded": "H to 1 Ni (×2)"}, "after": {"eV_against_the_top_on_the_structures_mesh": -0.28, "parting_H1–H2_Å": 2.25, "bonded": "H to 1 Ni and 1 Si (×2)"}}, "at_the_top": {"bonds_to_the_slab_Å": {"H1–Ni(s)": [1.5], "H2–Ni(s)": [1.49]}, "bader_charge_e": -0.16, "bader_charges_e": {"H1": -0.09, "H2": -0.07}, "work_function_eV": {"the_layer_alone": 4.95, "with_it": 4.81}, "wavenumbers_cm-1": "745i 217 355 492 1855 1943", "to_the_nearest_spectators_Å": ["H1–H(l) 2.30", "H1–H(l) 2.68", "H2–H(l) 3.37"], "structure_Å": "H1 0.00 0.00 1.14; H2 1.41 0.20 1.03; Ni(s) 0.59 0.18 -0.22; H(l) -2.25 -0.45 1.18; H(l) -0.47 2.62 1.48; H(l) 4.68 -0.50 1.43"}}, "notes": ["H2* is bound differently on the clean face (no bond to the slab), so the two faces' values are of unlike states.", "The two faces' tops are bound in unlike ways, so their difference includes a change of path.", "In RPBE the reactant lies above the free molecule at this structure, so barriers and rates from that state mean little there."], "run_times": ["a search for a fragment's layers with the learned potential PET-MAD (117 atoms): 1,780 s on 16 vCPUs (AMD EPYC).", "anneals by molecular dynamics, and relaxations with a learned potential, and not DFT (96 atoms): 112 s on one shared H100.", "relaxations with a learned potential, and not DFT (96 atoms): 1 s on one shared H100.", "rev-vdW-DF2 relaxation of a slab in our DFT code, 5 runs (96 atoms): 44 to 84 s each on 16 vCPUs (AMD EPYC).", "rev-vdW-DF2 single point on a slab in our DFT code, with a search for lower electronic states, 3 runs (96 to 98 atoms): 27 to 938 s each on 16 vCPUs (AMD EPYC, Intel Xeon).", "a search for a fragment's poses with the learned potential PET-MAD (92 atoms): 109 s on 16 vCPUs (AMD EPYC).", "a search for a step's saddles with the learned potential PET-MAD, 2 runs (92 to 98 atoms): 1,361 to 1,370 s each on 16 vCPUs (AMD EPYC, Intel Xeon).", "a search for a fragment's poses among spectators with the learned potential PET-MAD (98 atoms): 480 s on 16 vCPUs (Intel Xeon).", "rev-vdW-DF2 search for a saddle and its ends in our DFT code, with the learned potential PET-MAD choosing the steps (98 atoms): 801 s on 16 vCPUs (Intel Xeon).", "r²SCAN+rVV10 single point on a slab in our DFT code, with a search for lower electronic states, 2 runs (96 to 98 atoms): 120 to 184 s each on 16 vCPUs (AMD EPYC).", "optB88-vdW single point on a slab in our DFT code, with a search for lower electronic states, 2 runs (96 to 98 atoms): 39 to 61 s each on 16 vCPUs (AMD EPYC, Intel Xeon).", "RPBE single point on a slab in our DFT code, with a search for lower electronic states, 2 runs (96 to 98 atoms): 34 to 47 s each on 16 vCPUs (AMD EPYC).", "rev-vdW-DF2 force constants of an adsorbate by finite differences in our DFT code (98 atoms): 423 s on 16 vCPUs (Intel Xeon)."]}